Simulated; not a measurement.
{"formula": "Ag3Au3In", "space_group": "P6_3/m", "property": "orbital make-up of the electronic states", "method": {"name": "r²SCAN, with Löwdin's projections of the states", "program": "our DFT code", "known_error": "In our tests on 61 crystals, our DFT code and VASP agreed within 0.05 eV on a centre and 1 point on a share nine times in ten, but another choice of orbitals often changes a share by 10 to 60% of itself, and typically moves a centre by 0.1 eV, or by 0.3 for an early metal's d and 0.7 for a metal's p."}, "notes": ["Our DFT code projects the states on free atoms' orbitals, made orthogonal by Löwdin's method, and our own script averages over energy, so counts and shares are approximate.", "A shell's centre is the mean energy of the middle 80% of its filled states, over all its element's atoms, and its marks are the means around their 10% and 90% points. Its count includes its share of the bonds, so a formally empty shell has one too.", "Energies are from the Fermi level, and states are counted down to −12 eV, or −17 for In 5s and In 5p. A shell may have gaps between its marks, so its centre is a mean and needn't be a level. Weight in a distant band can pull a mark far out, and the centre too.", "Densities of states are of both spins, and are converged to about 5%, except beside narrow peaks and in dips. Those at the Fermi level are averaged over about 0.1 eV, so beside a steep edge they take in its tail.", "These states are calculated without spin–orbit coupling, which would split Au 5d and In 5p."], "caution": "Some of these results are doubtful; see the notes after them.", "structure": {"cell": {"a": 7.729, "c": 4.845}, "sites": [["Ag", "6h", 0.4742, 0.0985, 0.25], ["Au", "6h", 0.0514, 0.81, 0.25], ["In", "2c", "1/3", "2/3", 0.25]], "relaxed_in": "r²SCAN", "starting_structure": "a calculated one from the Alexandria database"}, "values": {"filled_shells": {"Ag 4d": {"electrons_per_atom": 9.8, "centre_eV": -5.0, "lower_mark_eV": -6.3, "upper_mark_eV": -3.4}, "Au 5d": {"electrons_per_atom": 9.8, "centre_eV": -4.38, "lower_mark_eV": -6.2, "upper_mark_eV": -2.8}, "In 5s": {"electrons_per_atom": 1.4, "centre_eV": -6.17, "lower_mark_eV": -8.6, "upper_mark_eV": -1.1}, "In 5p": {"electrons_per_atom": 2.6, "centre_eV": -3.54, "lower_mark_eV": -6.7, "upper_mark_eV": -0.5}}, "states_at_the_fermi_level_per_eV_per_atom": 0.25, "mean_states_per_eV_per_atom_in_ranges_from_the_fermi_level": {"−1.5 to 0 eV": 0.28, "−0.3 to 0 eV": 0.26, "0 to 0.3 eV": 0.25, "0 to 1.5 eV": 0.27}, "shares_at_the_fermi_level_percent": {"In 5p": 26, "Au 5d": 12, "Ag 4d": 8, "In 5s": 7, "the rest": 47}, "states_at_the_fermi_level_per_eV_per_atom_of_its_element": {"Ag 4d": 0.048, "Au 5d": 0.072, "In 5s": 0.12, "In 5p": 0.45}}, "ground_state": {"method": "r²SCAN", "program": "our DFT code", "energy_above_hull_meV_per_atom": 46, "magnetic_order": "none"}, "notes_on_the_results": {"notes": ["Within 1.5 eV of the Fermi level the density of states, per eV and atom and averaged over about 0.1 eV, is highest (0.32) at −0.65 eV. Within 1.5 eV of the Fermi level it is lowest (0.23) at the upper end of that range.", "The rest of the states lies in shells that aren't named, such as most elements' outer s, or in no orbital, as between the atoms. At the Fermi level it is so large that the named shells are a poor description. Most metals' empty p shells aren't projected on, so their neighbours' counts and shares take in part of that weight."]}, "run_times": {"this_property": ["Our DFT code, r²SCAN single point with density of states (14 atoms, 288 k-points, 1,400-point k-mesh for the density of states): 52 s on 16 vCPUs (Intel Xeon)."]}}